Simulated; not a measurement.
{"formula": "CdSbSe2Cl", "space_group": "C2/m", "property": "effective masses", "method": {"name": "r²SCAN+rVV10 without spin–orbit coupling or phonons, as the bare bands' conductivity masses, averaged over each edge's carriers at 300 K", "program": "The DFT code and BoltzTraP2 26.3.1", "known_error": "In our tests against HSE06 with spin–orbit coupling, r²SCAN's mean masses were 8% off for the electrons of 12 semiconductors and 13% off for the holes of nine, which were mostly too light."}, "notes": ["A carrier's mass is the harmonic mean over directions.", "The distance to the next band is the least at one k-point, among the states within 0.1 eV of the edge.", "Spin–orbit coupling on its heavy atoms can change the masses markedly.", "Coordinates of k are in the reciprocal axes of the conventional cell.", "The remaining notes are on the crystal's structure and ground state.", "The gap in r²SCAN+rVV10 is typically 20 to 30% too narrow, by our tests."], "structure": {"cell": {"a": 13.297, "b": 4.001, "c": 9.854, "beta": 92.56}, "sites": [["Cd", "2a", 0, 0, 0], ["Cd", "2c", 0, 0, 0.5], ["Sb", "4i", 0.2768, 0, 0.3055], ["Se", "4i", 0.0906, 0, 0.7517], ["Se", "4i", 0.3571, 0, 0.5542], ["Cl", "4i", 0.3795, 0, 0.917]], "relaxed_in": "r²SCAN+rVV10", "starting_structure": "a calculated one, made by putting other elements into a structure from the Materials Project or the Crystallography Open Database and relaxing it with the learned potential PET-OMat"}, "values": {"electron_mass_mₑ": 0.3, "electron_masses_by_direction_mₑ": {"along b": 0.15, "along c": 0.4, "normal to the bc plane": 0.96}, "electron_density_of_states_mass_mₑ": 0.37, "effective_density_of_conduction_states_at_300_K_per_cm3": 5.7e+18, "conduction_bottom_at": "zone-boundary point k = (1, 0, 0)", "distance_to_the_next_conduction_band_eV": 0.57, "hole_mass_mₑ": 0.85, "hole_masses_by_direction_mₑ": {"along b": 0.52, "at 6° from a": 0.75, "at 6° from the normal to the ab plane": 3.8}, "hole_density_of_states_mass_mₑ": 2.1, "effective_density_of_valence_states_at_300_K_per_cm3": 7.5e+19, "valence_top_at": "zone-boundary point k = (1, 0, 0)", "distance_to_the_next_valence_band_eV": 0.21}, "ground_state": {"method": "r²SCAN+rVV10", "program": "dft", "energy_above_hull_meV_per_atom": 12, "magnetic_order": "none"}, "run_times": {"this_property": ["r²SCAN+rVV10 single point with band energies, 5 runs (10 atoms, 40 k-points): from 9 s (bands at 64 k-points) to 22 s (bands at 261 k-points) on 16 vCPUs, summing to 76 s.", "r²SCAN+rVV10 single point with band energies (10 atoms, 40 k-points, bands at 5 k-points): 11 s on 4 vCPUs (Intel Xeon 6975P-C).", "BoltzTraP2, band interpolation and Boltzmann transport (10 atoms, 4 bands, 568 irreducible k-points): 51 s on 4 vCPUs (AMD EPYC).", "Together these used 24 vCPU-minutes."]}}